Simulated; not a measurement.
{"formula": "Fe3Co4Rh", "space_group": "P4/mmm", "property": "relaxed structure and formation energy", "method": {"name": "r²SCAN", "program": "dft", "known_error": "On magnetic metals in our tests, it missed measured formation enthalpies by 0.08 eV per atom and volumes by 2% on average. Its competing phases and elements may have used any of our builds. Put on one zero, their energies agreed within 0.13 meV per atom in nine of ten, but about one magnetic run in fifty ended in another state."}, "notes": ["A learned potential took the relaxation's first steps, and DFT finished it. No distortion of lower symmetry was looked for, except any that an order of spins or orbitals brings, so the crystal may be unstable against one.", "The hull is built from a list of measured and predicted phases of these elements, in the same method. Most of those were relaxed by a learned potential and then loosely by DFT, which in a few left the potential's cell as it was.", "In our tests the cohesive energies of 22 transition metals missed by 0.4 eV per atom on average, and a compound carries its elements' errors in proportion.", "The states at the Fermi level are averaged over about 0.1 eV.", "A label such as Fe1 counts that element's sites, in the structure's order.", "The formation energy is relative to ferromagnetic bcc Fe, ferromagnetic fcc Co (lower in r²SCAN than its usual form) and fcc Rh.", "Our list of phases has no other structure of this formula, so none was compared.", "r²SCAN puts the magnetic metals Cr, Fe and Co too low in energy beside many of their compounds, so one that has been made can seem unstable, most of all where that element is among its competing phases. In our tests, the formation energies of CoSb, Co₂P, Zr₂Co, HfCo₂, FeGe, FeSi and Cr₃Si lay about 0.1 to 0.2 eV per atom above measured ones, but those of Pt's alloys with Cr or Fe (CrPt₃, FePt, FePt₃ and Fe₃Pt) lay about as far below.", "The calculation leaves out spin–orbit coupling, which is strong on Rh, and can change or remove the moments, and with them the order and any gap.", "r²SCAN can give a metal moments that are too large, or that the real one lacks, and can choose the wrong order."], "values": {"formation_energy_eV_per_atom": -0.137, "energy_above_hull_meV_per_atom": 34, "cohesive_energy_eV_per_atom": 4.93, "band_gap_eV": 0.0, "states_at_fermi_level_per_eV_per_atom": 0.72, "unenhanced_sommerfeld_coefficient_mJ_per_K2_per_mol_of_atoms": 1.69, "density_g_per_cm3": 8.94, "volume_Å3_per_atom": 11.75, "magnetic_order": "ferromagnetic", "kind_of_order_is_decided_in_this_method": true, "net_moment_μB_per_formula_unit": 17.27, "dimensions_of_bonding": 3, "is_polar": false, "nearest_neighbours_Å": {"Fe–Co": 2.44, "Co–Rh": 2.52}, "neighbours": {"Fe1": "8 Co at 2.44 Å and 6 Fe (4 at 2.83 and 2 at 2.93 Å)", "Fe2": "8 Co at 2.52 Å, 4 Rh at 2.83 Å and 2 Fe at 2.93 Å", "Fe3": "8 Co at 2.44 Å, 4 Fe at 2.83 Å and 2 Rh at 2.93 Å", "Co": "6 Fe (4 at 2.44 and 2 at 2.52 Å), 2 Rh at 2.52 Å and 5 Co (1 at 2.81 and 4 at 2.83 Å)", "Rh": "8 Co at 2.52 Å and 6 Fe (4 at 2.83 and 2 at 2.93 Å)"}, "lowest_mixture_of_other_formulas": [{"formula": "FeCo", "space_group": "Pm-3m", "share_of_atoms": 0.731, "formation_energy_eV_per_atom": -0.219, "structure_is_from": "the Materials Project"}, {"formula": "Co7Rh6", "space_group": "R-3m", "share_of_atoms": 0.25, "formation_energy_eV_per_atom": -0.029, "structure_is_from": "our own calculations"}, {"formula": "FeRh", "space_group": "Pm-3m", "share_of_atoms": 0.019, "formation_energy_eV_per_atom": -0.235, "structure_is_from": "the Materials Project"}], "energy_above_that_mixture_meV_per_atom": 34}, "structure": {"cell": {"a": 4.004, "c": 5.866}, "sites": [["Fe", "1a", 0, 0, 0], ["Fe", "1b", 0, 0, 0.5], ["Fe", "1c", 0.5, 0.5, 0], ["Co", "4i", 0, 0.5, 0.2392], ["Rh", "1d", 0.5, 0.5, 0.5]], "relaxed_in": "r²SCAN", "before_relaxation": {"source": "a calculated one from the Alexandria database", "space_group": "P4/mmm", "cell": {"a": 3.986, "c": 5.988}, "sites": [["Fe", "1a", 0, 0, 0], ["Fe", "1b", 0, 0, 0.5], ["Fe", "1c", 0.5, 0.5, 0], ["Co", "4i", 0, 0.5, 0.2336], ["Rh", "1d", 0.5, 0.5, 0.5]]}}, "run_times": {"relaxation_and_ground_state": ["The learned potential PET-OMat, first guess at the structure, which DFT may not use (8 atoms): 8 s on 4 vCPUs (Intel Xeon).", "r²SCAN single point, 15 runs: from 12 s (8 atoms, 96 k-points, spin-polarised) to 54 s (8 atoms, 490 k-points, spin-polarised, light settings) on 4 vCPUs (Intel Xeon), summing to 7.8 min.", "r²SCAN single point, 8 runs (16 atoms, spin-polarised): from 19 s (250 k-points, light settings) to 98 s (245 k-points, light settings) on 16 vCPUs (Intel Xeon), summing to 4.9 min.", "r²SCAN relaxation, 4 runs (spin-polarised): from 12 s (8 atoms, 392 k-points, 5 steps) to 70 s (16 atoms, 200 k-points, 9 steps) on 16 vCPUs, summing to 2.2 min.", "r²SCAN single point (8 atoms, 490 k-points, spin-polarised, light settings): 6.9 min on 4 vCPUs (Intel Xeon).", "r²SCAN single point with band energies (8 atoms, 864 k-points, bands at 205 k-points, spin-polarised): 37 s on 16 vCPUs (Intel Xeon).", "Together these used 3.1 vCPU-hours."]}}